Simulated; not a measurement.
{"formula": "Tb2Sn2O7", "space_group": "Fd-3m", "property": "large polarons", "method": {"name": "r²SCAN, by Fröhlich's model and Feynman's solution of it, from the band masses, the Born charges and the vibrations at Γ", "program": "our DFT code", "known_error": "In our tests on six simple semiconductors and halides, the electrons' coupling lay within 20% of the value that follows from measurements in five (listed by Devreese, arXiv:cond-mat/0004497) and was half of it in CuCl (whose measured phonon we took from memory), and holes, edges of d or f bands and compounds of Pb, Bi or Po weren't tested; none of those tests used our PAW files with 4f in the core."}, "notes": ["Spin–orbit coupling is left out. Where an edge is made of the levels of Sn, other than s levels, it can change that carrier's mass severalfold, and the other values change with the mass.", "With 4f held in the core, the band edges are those of the other electrons, and the real crystal may have a 4f level between them.", "Masses are in electron masses, at the polar phonons' energy from each band edge, and α is the Fröhlich coupling. The model leaves out short-range forces, which can trap a carrier whatever its α.", "The remaining notes are on the crystal's structure and ground state.", "Tb is calculated as trivalent, with its 4f electrons held in the core, so their moment and levels are left out. Its PAW file is pslibrary's, regenerated with an added f projector that was set by agreement with VASP.", "Tb's filled 4f level can really lie above the anions' bands, and narrow the gap greatly.", "The gap in r²SCAN is usually too narrow, unless a real 4f level lies inside it.", "The ground state's values with spin–orbit coupling are our DFT code's without it, plus the changes that VASP finds in r²SCAN, since our DFT code can't add it with our PAW files that hold 4f electrons in the core."], "structure": {"origin_choice": 2, "cell": {"a": 10.417}, "sites": [["Tb", "16c", 0, 0, 0], ["Sn", "16d", 0.5, 0.5, 0.5], ["O", "8a", 0.125, 0.125, 0.125], ["O", "48f", 0.4128, 0.125, 0.125]], "relaxed_in": "r²SCAN", "starting_structure": "a calculated one from the Materials Project"}, "values": {"electron_frohlich_coupling": 1.78, "electron_polaron_binding_meV": 108, "electron_polaron_mass_m_e": 0.49, "hole_frohlich_coupling": 3.82, "hole_polaron_binding_meV": 240, "hole_polaron_mass_m_e": 4.8, "mean_longitudinal_polar_phonon_meV": 59}, "ground_state": {"method": "r²SCAN", "program": "our DFT code", "energy_above_hull_meV_per_atom": 0, "magnetic_order_without_4f_moments": "none"}, "notes_on_the_results": {"notes": ["ε∞ is 4.05 and ε₀ is 18.2, and 1/ε∞ − 1/ε₀, as a mean over directions, is 0.192. The longitudinal polar modes that screen most lie between 30 and 86 meV.", "Electrons, at Γ: the conductivity mass is 0.35, and α uses ⟨√m⟩² = 0.35. Summed over the polar modes, α is 1.78, and with a mean phonon of 59 meV the length √(ħ/2mω) is 13.5 Å. The polaron is bound by 108 meV, and its mass is 0.49.", "Holes, at Γ: the conductivity mass is 1.9, and α uses ⟨√m⟩² = 1.6, over 3 bands. Summed over the polar modes, α is 3.82, and with a mean phonon of 59 meV the length √(ħ/2mω) is 6.3 Å. The polaron is bound by 240 meV, and its mass is 4.8. The bands' mixing, which is left out, would make the polaron heavier. By direction and band, the masses run from about 0.41 to 3.9 or more, so one mass stands for them only roughly."]}, "run_times": {"this_property": ["Our DFT code, r²SCAN DFPT Γ-point phonons, permittivity and Born charges with their ground state (22 atoms, 3×3×3 k-mesh, 4×4×4 k-mesh for the field's response in a reduced basis): 7.2 min on 4 vCPUs (Intel Xeon 6975P-C).", "Our DFT code, r²SCAN single point with band energies (22 atoms, 3×3×3 k-mesh, bands at 49 k-points): 18 s on 16 vCPUs (Intel Xeon).", "Together these used 34 vCPU-minutes."]}}